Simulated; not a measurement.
{"film": "amorphous In–Ga–Zn oxide (In:Ga:Zn = 1:1:2)", "defect": "one added H", "series": "Added H atoms in amorphous In–Ga–Zn oxide (In:Ga:Zn = 1:1:2), from site to site", "method": "Plane-wave PAW DFT in our DFT code, at the one k-point (¼, ¼, ¼) and at the film's own fixed lattice. r²SCAN found the structures, with the middle of a smooth cutoff at 330 eV in the searches and then at 540 eV. HSE06, DD-PBE0 and HISS are single points at those structures, at 510 eV. DD-PBE0 has 1/ε∞ = 0.28 of exact exchange, by the film's calculated ε∞, and HISS is a double range-separated hybrid. An even number of electrons was relaxed without spin, and then tested for a lower magnetic state in r²SCAN, but in the hybrids only at saddles with a narrow gap. \"HSE06, relaxed\" is no single point, but has each structure converged again in HSE06. At each charge DFT relaxed starting structures about the site, and for a full shell that stayed there a learned potential proposed more. The lowest form at the site was taken, which needn't be the lowest in the cell. Where hops were searched, it then settled, step by step, into any lower minimum that it reaches with its electrons kept, either over less than 0.2 eV or, if that minimum is no hop away, by a way no higher than its lowest hop. Values are for the settled form unless they say otherwise. H was searched throughout one sphere, of radius 3.5 Å about an O, so its forms lie at different places. At +1 it's a hydroxyl. At −1 it was searched as H⁻ on metal, and separately as a hydroxyl beside two electrons that metals trap within 4.2 Å of the H, and a level takes the lower of those in each method unless it says otherwise. That second search mostly began by drawing two metals together as the O between them made way. It had no learned potential, hops or settling, so how fast its form arises is unknown, and charge 0 wasn't started from it. A hop moves an O or H by over 1.5 Å to another site, or changes what an H is bonded to. It keeps any trapped electrons at every minimum and saddle on its way, and in r²SCAN has a barrier back of at least 0.15 eV. Its barrier is r²SCAN's highest saddle over the start, with no zero-point energy or correction for images. Where it has several, those within 0.1 eV of that one were tested too, and some lower ones, as where its prefactor is large. Its rate adds the waiting time over any of them that lengthens the wait by a quarter or more in some method. An untested one may still be the slowest. A rate is along that one way, and counts no time in any minimum but the start. A hop's end may fall further. A single hop may be undone, so these aren't the activation energies of diffusion. Climbing-image nudged elastic bands (NEBs) ran towards the likeliest neighbouring minima. A saddle was sought at each hump, and any that converged was relaxed down both sides, until saddles, or NEBs with no hump, joined the two ends, or a few rounds had run. The lowest hops found are given, with each sort of end in turn. Rates are from harmonic transition-state theory with quantum modes and no thermal expansion, times Skodje and Truhlar's tunnelling factor for a parabolic barrier. A prefactor is one saddle's rate divided by exp(−barrier/kT), so it includes the zero-point energy, which the barrier leaves out. Every method's rate has r²SCAN's prefactor, in which any other mode within 15 cm⁻¹ of zero counts as 15. The modes are the whole cell's, at the lower cutoff. Structures and charges are r²SCAN's. In, Ga and Zn count as bonded to O within 2.65, 2.35 and 2.5 Å, and to H within 2.45, 2.2 and 2.25. A bond to O is broken or made if it passes that by 0.15 Å on both sides. Coordinates are in Å from the O, the vacant site, the H or the middle of two H.", "film's_making": "The film is modelled by 8 cubic, periodic and stoichiometric cells of 162 atoms, with no surface and no hydrogen of their own. A learned potential cooled each from a melt, at 30 K/ps from 1,900 to 700 K, at no pressure. Most compositions were cooled more slowly, but those like this one then tend to crystallise. r²SCAN relaxed the cells to zero pressure, though a cube keeps a shear stress of about 1 GPa, and aged them: it put a vacancy (neutral, and +2) or a proton at each O, or a hydride beside each metal atom, relaxed, undid that and relaxed again, and kept any form that was over 0.04 eV lower with no O–O or metal–metal bond. A wider search can still find lower ones. A sputtered or ALD film isn't made so, and its structure may differ.", "known_errors": "At 34 sites r²SCAN's search was repeated with twice the effort and another seed. Of their 50 lowest barriers, 37 stayed within 0.05 eV. The rest moved by a median of 24%, and three several-fold, mostly as the defect began in another form. At the full cutoff and with opposite finite differences, 12 hops' r²SCAN prefactors moved by 0.08 of a decade (root mean square; 20%), but the harmonic approximation itself wasn't tested. Converged again in cells eight times as large, in r²SCAN at the lower cutoff, 61 barriers moved by 0.10 eV (root mean square; 12% of their mean), and most where the defect rearranges the film widely. Nine more had saddles whose filled level lay over r²SCAN's conduction edge or within 0.3 eV of it, and at least four of those ionised. Even with their electrons kept at the defect, the nine fell by 25% on average (17% in HSE06 at those structures), and two by over 75%. At the same structures, 31 r²SCAN barriers differed in VASP by 0.05 eV (root mean square; 6%). Against the RPA at the same structures, 36 barriers of defects with H were on average 12% lower in r²SCAN, and 7 to 8% in HSE06 and DD-PBE0, while HISS's scattered by 12%. For 24 of bare vacancies, the root mean square difference was 5% in HSE06 and DD-PBE0, 10% in r²SCAN and 14% in HISS. ", "lab_check": "We found no measurement of single hops in a film, or of H⁻'s, so only H⁺'s long-range diffusion was tested. For H⁺ in crystalline In₂O₃, HSE06's diffusivity at 450 °C was 6 times the measured one, within our bar of 30 times, but its activation energy was 44% (0.21 eV) too high, which misses our bar of 25%. In amorphous InGaZnO₄, HSE06's diffusivity (a geometric mean of eight cells) was off from four measured ones by a factor of 12 (from the logarithms' root mean square), within the bar of 30, being about 12 times too low at 100 °C and 19 times too high at 400. Its activation energy was 54% (0.44 eV) over the slope through those four, which misses the bar of 25%, and the other methods' were 46 to 68% over. The search was widened after the first comparison, in which HSE06 had a factor of 14 and 61%. The four are from one study, by way of a later paper's figure, of films rich in H whose ratio we took to be 1:1:1, and don't lie on one line: deuterium's slope up to 200 °C is 0.89 eV, and H's from 300 °C is 1.29. In crystalline ZnO, where we set no bar as measured slopes disagree, HSE06's diffusivity at 300 °C was about 85 times two measured ones, which traps may lower. Models of films' anneals and transistors' drift that were built on like calculations have missed their tests against measurements.", "cell": {"atoms": "In18 Ga18 Zn36 O90", "side_Å": 12.91, "film's_density_g/cm³": 5.67}, "site": "cell 7, site 139, an O that was chosen at random, apart from its cell's others", "charges": [{"charge": "+1", "start": {"hydrogen_is": "a hydroxyl", "hydrogen": [{"nearest_O_Å": 0.982, "next_O_Å": 2.07, "between_those_O_Å": 3.01, "nearest_O's_metals": "Ga at 1.93 Å (4 O), Zn at 2.06 Å (4 O), In at 2.31 Å (6 O)", "Bader_charge_e": 0.61}]}, "search": "18 relaxations at neighbouring places, 26 NEBs and 40 saddles", "hops": [{"hop": "the proton moves to another O", "saddles_on_the_way": 1, "H_moves_Å": [1.21], "film's_change": {"furthest_move": "O by 0.27 Å"}, "saddle": {"its_unstable_mode_moves_most": "H", "hydrogen": [{"nearest_O_Å": 1.201, "next_O_Å": 1.32, "between_those_O_Å": 2.5, "nearest_O's_metals": "Ga at 1.90 Å (4 O), Zn at 2.07 Å (4 O), Zn at 2.07 Å (4 O)", "Bader_charge_e": 0.62}], "atoms_within_3.5_Å_of_the_moving_H_xyz": "H 0.00 0.00 0.00; O 0.85 0.47 -0.71; O -0.89 -0.78 0.59; Ga 1.98 -1.06 -0.69; Zn -0.38 0.60 -2.37; O -2.09 0.64 -1.47; Ga -2.51 -0.79 -0.40; Zn -1.54 -0.18 2.40; O 1.03 -2.64 -0.84; Zn 2.13 2.10 -0.78; In -0.72 -3.00 0.19; Zn -2.29 2.17 -0.11; O 3.14 -0.87 0.66; O -2.69 1.35 1.63; O -0.06 0.44 3.45; O -0.84 3.33 -0.57", "imaginary_wavenumber_cm⁻¹": 1070}, "end": {"hydrogen_is": "a hydroxyl", "hydrogen": [{"nearest_O_Å": 0.979, "next_O_Å": 2.22, "between_those_O_Å": 2.99, "nearest_O's_metals": "Ga at 1.95 Å (4 O), Zn at 2.03 Å (4 O), Zn at 2.15 Å (4 O)", "Bader_charge_e": 0.62}]}, "end_over_the_start_eV": {"r²SCAN": 0.25, "HSE06": 0.23, "DD-PBE0": 0.23, "HISS": 0.24, "HSE06, relaxed": 0.24}, "barrier_eV": {"r²SCAN": 0.49, "HSE06": 0.53, "DD-PBE0": 0.56, "HISS": 0.65, "HSE06, relaxed": 0.53}, "barrier's_range_across_methods": {"eV": 0.16, "percent_of_their_mean": 30}, "zero-point_change_eV": -0.15, "rates": {"100 °C": {"prefactor_THz": 860.0, "log10_of_the_rate_per_second": {"r²SCAN": 8.3, "HSE06": 7.8, "DD-PBE0": 7.4, "HISS": 6.1, "HSE06, relaxed": 7.8}, "range_in_decades": 2.2, "H's_rate_over_D's": 4.8}, "250 °C": {"prefactor_THz": 210.0, "log10_of_the_rate_per_second": {"r²SCAN": 9.6, "HSE06": 9.2, "DD-PBE0": 9.0, "HISS": 8.0, "HSE06, relaxed": 9.2}, "range_in_decades": 1.6, "H's_rate_over_D's": 3.1}, "400 °C": {"prefactor_THz": 100.0, "log10_of_the_rate_per_second": {"r²SCAN": 10.3, "HSE06": 10.1, "DD-PBE0": 9.8, "HISS": 9.1, "HSE06, relaxed": 10.0}, "range_in_decades": 1.2, "H's_rate_over_D's": 2.4}}}, {"hop": "the proton moves to another O", "saddles_on_the_way": 1, "H_moves_Å": [3.81], "film's_change": {"furthest_move": "O by 0.34 Å"}, "saddle": {"its_unstable_mode_moves_most": "H", "hydrogen": [{"nearest_O_Å": 0.967, "next_O_Å": 2.44, "between_those_O_Å": 3.18, "nearest_O's_metals": "Ga at 1.92 Å (4 O), In at 2.24 Å (6 O)", "Bader_charge_e": 0.56}], "atoms_within_3.5_Å_of_the_moving_H_xyz": "H 0.00 0.00 0.00; O -0.16 0.13 -0.94; Zn -1.23 1.17 1.20; O 0.56 1.54 1.82; O -1.16 -0.52 2.14; In -0.01 -2.02 -1.56; Ga -1.83 0.21 -1.89; Zn 0.87 -0.28 2.64; O -1.95 -2.00 -0.55; O -2.06 2.50 0.06; O 1.72 -1.45 -2.51; O 2.46 -1.25 2.01; O 0.73 -3.34 -0.10", "imaginary_wavenumber_cm⁻¹": 320}, "end": {"hydrogen_is": "a hydroxyl", "hydrogen": [{"nearest_O_Å": 0.976, "next_O_Å": 2.07, "between_those_O_Å": 3.0, "nearest_O's_metals": "In at 2.14 Å (5 O), In at 2.34 Å (6 O), In at 2.45 Å (6 O)", "Bader_charge_e": 0.58}]}, "end_over_the_start_eV": {"r²SCAN": -0.1, "HSE06": -0.13, "DD-PBE0": -0.14, "HISS": -0.16, "HSE06, relaxed": -0.13}, "barrier_eV": {"r²SCAN": 0.95, "HSE06": 1.0, "DD-PBE0": 1.01, "HISS": 1.07, "HSE06, relaxed": 0.99}, "barrier's_range_across_methods": {"eV": 0.12, "percent_of_their_mean": 12}, "zero-point_change_eV": -0.06, "rates": {"100 °C": {"prefactor_THz": 160.0, "log10_of_the_rate_per_second": {"r²SCAN": 1.3, "HSE06": 0.8, "DD-PBE0": 0.6, "HISS": -0.2, "HSE06, relaxed": 0.8}, "range_in_decades": 1.6, "H's_rate_over_D's": 1.5}, "250 °C": {"prefactor_THz": 130.0, "log10_of_the_rate_per_second": {"r²SCAN": 5.0, "HSE06": 4.5, "DD-PBE0": 4.4, "HISS": 3.8, "HSE06, relaxed": 4.6}, "range_in_decades": 1.1, "H's_rate_over_D's": 1.3}, "400 °C": {"prefactor_THz": 120.0, "log10_of_the_rate_per_second": {"r²SCAN": 7.0, "HSE06": 6.6, "DD-PBE0": 6.5, "HISS": 6.1, "HSE06, relaxed": 6.7}, "range_in_decades": 0.9, "H's_rate_over_D's": 1.3}}}, {"hop": "the proton moves to another O", "saddles_on_the_way": 1, "H_moves_Å": [1.99], "film's_change": {"furthest_move": "O by 0.64 Å", "move_over_0.5_Å": "1 O and 1 Zn", "bonds_broken": "2 Zn–O", "bonds_made": "1 In–O and 1 Zn–O"}, "saddle": {"its_unstable_mode_moves_most": "H", "hydrogen": [{"nearest_O_Å": 1.162, "next_O_Å": 1.35, "between_those_O_Å": 2.44, "nearest_O's_metals": "Ga at 1.89 Å (4 O), Zn at 2.16 Å (4 O), In at 2.22 Å (6 O)", "Bader_charge_e": 0.62}], "atoms_within_3.5_Å_of_the_moving_H_xyz": "H 0.00 0.00 0.00; O -0.72 -0.63 -0.66; O 0.37 0.54 1.18; Zn -1.66 0.19 1.10; Zn 0.55 -1.01 2.43; Ga -2.12 -0.42 -1.91; O -2.41 1.70 0.06; Zn 1.60 2.05 1.51; O -1.49 -1.31 2.31; In -0.36 -2.70 -1.37; O 1.44 1.02 -2.62; Ga 2.28 -0.57 -2.36", "imaginary_wavenumber_cm⁻¹": 1006}, "end": {"hydrogen_is": "a hydroxyl", "hydrogen": [{"nearest_O_Å": 0.969, "next_O_Å": 2.37, "between_those_O_Å": 2.88, "nearest_O's_metals": "Zn at 2.03 Å (4 O), Zn at 2.08 Å (4 O), Zn at 2.19 Å (5 O)", "Bader_charge_e": 0.58}]}, "end_over_the_start_eV": {"r²SCAN": 0.15, "HSE06": 0.13, "DD-PBE0": 0.13, "HISS": 0.11, "HSE06, relaxed": 0.13}, "barrier_eV": {"r²SCAN": 0.98, "HSE06": 1.01, "DD-PBE0": 1.04, "HISS": 1.13, "HSE06, relaxed": 1.01}, "barrier's_range_across_methods": {"eV": 0.15, "percent_of_their_mean": 15}, "zero-point_change_eV": -0.16, "rates": {"100 °C": {"prefactor_THz": 19000.0, "log10_of_the_rate_per_second": {"r²SCAN": 3.0, "HSE06": 2.6, "DD-PBE0": 2.2, "HISS": 1.0, "HSE06, relaxed": 2.6}, "range_in_decades": 2.1, "H's_rate_over_D's": 5.4}, "250 °C": {"prefactor_THz": 4200.0, "log10_of_the_rate_per_second": {"r²SCAN": 6.2, "HSE06": 5.9, "DD-PBE0": 5.6, "HISS": 4.7, "HSE06, relaxed": 5.9}, "range_in_decades": 1.5, "H's_rate_over_D's": 3.2}, "400 °C": {"prefactor_THz": 2100.0, "log10_of_the_rate_per_second": {"r²SCAN": 8.0, "HSE06": 7.8, "DD-PBE0": 7.5, "HISS": 6.8, "HSE06, relaxed": 7.7}, "range_in_decades": 1.1, "H's_rate_over_D's": 2.4}}, "notes": ["Its prefactor is unusually large, as the modes are much softer at the saddle. The harmonic rate may be too high."]}]}, {"charge": "−1", "start": {"hydrogen_is": "H on metal", "hydrogen": [{"nearest_O_Å": 2.483, "its_metals": "Zn at 1.63 Å (3 O), In at 1.87 Å (5 O)", "Bader_charge_e": -0.42}]}, "search": "22 relaxations at neighbouring places, 16 NEBs and 24 saddles", "ionising": "It can give electrons to the conduction band, as it becomes a hydroxyl. In r²SCAN the lowest such way found has its top 2.01 eV over the start. That is only an upper bound, and has no rate, since the band lies well over its true edge at this k-point.", "hops": [{"hop": "from H on metal to a hydroxyl", "saddles_on_the_way": 1, "H_moves_Å": [2.11], "film's_change": {"furthest_move": "O by 0.43 Å", "bonds_broken": "1 In–O", "bonds_made": "1 In–O"}, "saddle": {"its_unstable_mode_moves_most": "H", "hydrogen": [{"nearest_O_Å": 1.365, "next_O_Å": 2.9, "between_those_O_Å": 2.8, "nearest_O's_metals": "Ga at 1.83 Å (4 O), Ga at 1.86 Å (4 O)", "its_metals": "Zn at 1.93 Å (3 O), In at 1.99 Å (5 O)", "Bader_charge_e": -0.01}], "atoms_within_3.5_Å_of_the_moving_H_xyz": "H 0.00 0.00 0.00; O -0.16 -1.34 0.23; Zn 0.98 1.65 0.22; In -1.77 0.86 -0.33; Ga -0.69 -1.09 1.96; Ga 0.35 -2.69 -0.94; O -2.34 -0.33 1.68; O 0.44 0.03 2.89; O 1.21 2.29 -1.55; O 2.59 1.10 1.32; O 1.78 -1.90 -1.81; O -1.53 1.64 -2.31; Ga 2.20 -0.31 2.41; O -2.97 -0.92 -1.15; Zn 0.35 1.46 -3.03; O 2.41 -1.91 1.49; O -1.35 3.21 0.17", "imaginary_wavenumber_cm⁻¹": 1274}, "end": {"hydrogen_is": "a hydroxyl", "hydrogen": [{"nearest_O_Å": 0.98, "next_O_Å": 2.6, "between_those_O_Å": 2.81, "nearest_O's_metals": "Ga at 1.89 Å (4 O), Ga at 1.93 Å (4 O)", "Bader_charge_e": 0.54}], "trapped_electrons": {"of_the_highest_filled_level": "In with 5 O has 19% (and gains 0.69 e), Zn with 3 O has 14% (and gains 0.35 e)", "closest_of_those_metals": "In–Zn at 2.79 Å, against 3.24 in the perfect film"}}, "end_over_the_start_eV": {"r²SCAN": 0.44, "HSE06": 0.39, "DD-PBE0": 0.42, "HISS": 0.58, "HSE06, relaxed": 0.38}, "barrier_eV": {"r²SCAN": 0.98, "HSE06": 1.03, "DD-PBE0": 1.08, "HISS": 1.26, "HSE06, relaxed": 1.03}, "barrier's_range_across_methods": {"eV": 0.28, "percent_of_their_mean": 26}, "zero-point_change_eV": -0.09, "rates": {"100 °C": {"prefactor_THz": 420.0, "log10_of_the_rate_per_second": {"r²SCAN": 1.3, "HSE06": 0.7, "DD-PBE0": 0.1, "HISS": -2.4, "HSE06, relaxed": 0.7}, "range_in_decades": 3.7, "H's_rate_over_D's": 4.4}, "250 °C": {"prefactor_THz": 120.0, "log10_of_the_rate_per_second": {"r²SCAN": 4.6, "HSE06": 4.1, "DD-PBE0": 3.7, "HISS": 1.9, "HSE06, relaxed": 4.2}, "range_in_decades": 2.7, "H's_rate_over_D's": 2.4}, "400 °C": {"prefactor_THz": 77.0, "log10_of_the_rate_per_second": {"r²SCAN": 6.5, "HSE06": 6.2, "DD-PBE0": 5.8, "HISS": 4.5, "HSE06, relaxed": 6.2}, "range_in_decades": 2.1, "H's_rate_over_D's": 1.9}}, "notes": ["At the end, in r²SCAN, the highest filled level lies over the conduction edge or within 0.3 eV of it, so in a larger cell the band may take its electrons."]}, {"hop": "H moves among the metals", "saddles_on_the_way": 1, "H_moves_Å": [4.75], "film's_change": {"furthest_move": "O by 0.84 Å", "move_over_0.5_Å": "1 O and 2 Zn", "bonds_broken": "3 Zn–O", "bonds_made": "1 Zn–O"}, "saddle": {"its_unstable_mode_moves_most": "H", "hydrogen": [{"nearest_O_Å": 2.336, "its_metals": "Zn at 1.79 Å (4 O), In at 1.89 Å (5 O)", "Bader_charge_e": -0.42}], "atoms_within_3.5_Å_of_the_moving_H_xyz": "H 0.00 0.00 0.00; Zn 0.47 1.34 -1.08; In -1.45 0.45 1.13; O -0.10 -1.15 2.03; O -1.44 1.83 -0.53; Ga 0.53 -2.50 0.93; O 2.01 -1.86 0.04; O 0.96 0.23 -2.57; O 1.44 2.36 0.30; O -0.66 -3.02 -0.37; O -2.87 -1.11 0.61; Zn -2.25 -1.96 -1.00; Zn 1.64 2.08 2.08; In 2.47 -1.14 -2.04; O -1.22 -1.76 -2.73", "imaginary_wavenumber_cm⁻¹": 84}, "end": {"hydrogen_is": "H on metal", "hydrogen": [{"nearest_O_Å": 2.46, "its_metals": "Zn at 1.61 Å (3 O), Zn at 1.75 Å (3 O)", "Bader_charge_e": -0.47}]}, "end_over_the_start_eV": {"r²SCAN": 0.86, "HSE06": 0.9, "DD-PBE0": 0.91, "HISS": 0.92, "HSE06, relaxed": 0.9}, "barrier_eV": {"r²SCAN": 1.34, "HSE06": 1.43, "DD-PBE0": 1.45, "HISS": 1.56, "HSE06, relaxed": 1.42}, "barrier's_range_across_methods": {"eV": 0.22, "percent_of_their_mean": 15}, "zero-point_change_eV": -0.04, "rates": {"100 °C": {"prefactor_THz": 31.0, "log10_of_the_rate_per_second": {"r²SCAN": -4.6, "HSE06": -5.8, "DD-PBE0": -6.1, "HISS": -7.5, "HSE06, relaxed": -5.7}, "range_in_decades": 3.0, "H's_rate_over_D's": 1.3}, "250 °C": {"prefactor_THz": 27.0, "log10_of_the_rate_per_second": {"r²SCAN": 0.6, "HSE06": -0.3, "DD-PBE0": -0.5, "HISS": -1.6, "HSE06, relaxed": -0.3}, "range_in_decades": 2.1, "H's_rate_over_D's": 1.2}, "400 °C": {"prefactor_THz": 25.0, "log10_of_the_rate_per_second": {"r²SCAN": 3.4, "HSE06": 2.7, "DD-PBE0": 2.6, "HISS": 1.8, "HSE06, relaxed": 2.7}, "range_in_decades": 1.6, "H's_rate_over_D's": 1.1}}}]}], "note_on_the_runs": "A run of rough relaxations has up to four, with the time of all and the steps of the longest.", "run_times": ["rough r²SCAN relaxations of a search, in our DFT code, 11 runs (163 atoms): 160 to 449 s each on 8 vCPUs (AMD EPYC).", "rough r²SCAN bands, with their saddles and descents, in our DFT code, 42 runs (163 atoms): 194 to 2,613 s each on 8 vCPUs (AMD EPYC).", "r²SCAN saddle search and single point, in our DFT code, 6 runs (163 atoms): 204 to 586 s each on 8 vCPUs (AMD EPYC, Intel Xeon).", "single points in HSE06, DD-PBE0, HISS, with the search for lower states, in our DFT code, 10 runs (163 atoms): 37 to 57 s each on one H200.", "HSE06 saddle search and single point, in our DFT code, 5 runs (163 atoms): 26 to 38 s each on one H200.", "r²SCAN relaxation and single point, in our DFT code, 5 runs (163 atoms): 174 to 246 s each on 8 vCPUs (AMD EPYC).", "HSE06 relaxation and single point, in our DFT code, 5 runs (163 atoms): 20 to 31 s each on one H200.", "the whole cell's rough r²SCAN force constants, by finite differences, in our DFT code, 7 runs (163 atoms): 154 to 186 s each on one H200."]}